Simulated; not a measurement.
{"formula": "Ta4W3Fe", "space_group": "Pmmm", "property": "plasma frequency and Fermi velocity", "method": {"name": "r²SCAN", "program": "The DFT code and BoltzTraP2 26.3.1", "known_error": "In our tests on 28 metals, its plasma frequencies missed the measured ones by 13% in the median and were mostly too high, most of all in the magnets Fe and FeSn, at 1.7 and 2.6 times the measured."}, "notes": ["BoltzTraP2 interpolated the bands from 2520 irreducible k-points. The sums over the Fermi surface are at 300 K, without spin–orbit coupling. The plasma frequency is Drude's, unscreened. All electrons are taken to have one mean free path λ, which isn't calculated. Correlations that make electrons heavier are left out.", "These are the figures of the magnetic order that is given, and can change much with that order.", "The remaining notes are on the crystal's structure and ground state.", "r²SCAN puts the magnetic metals Cr, Fe and Co too low in energy beside many of their compounds, so one that has been made can seem unstable, most of all where that element is among its competing phases.", "r²SCAN can give a metal moments that are too large, or that the real one lacks, and can choose the wrong order."], "structure": {"cell": {"a": 3.209, "b": 4.514, "c": 8.974}, "sites": [["Ta", "1a", 0, 0, 0], ["Ta", "1c", 0, 0, 0.5], ["Ta", "2r", 0, 0.5, 0.2578], ["W", "1f", 0.5, 0.5, 0], ["W", "2s", 0.5, 0, 0.2544], ["Fe", "1h", 0.5, 0.5, 0.5]], "relaxed_in": "r²SCAN", "starting_structure": "a calculated one from the Alexandria database"}, "values": {"plasma_frequency_eV": 5.02, "rms_fermi_velocity_1e5_m_per_s": 5.81, "resistivity_times_mean_free_path_1e-16_ohm_m2": 12.2, "lowest_plasma_frequency_eV": 3.75, "highest_plasma_frequency_eV": 5.84, "resistivity_times_mean_free_path_along_best_axis_1e-16_ohm_m2": 9.04, "resistivity_times_mean_free_path_along_worst_axis_1e-16_ohm_m2": 20.6}, "ground_state": {"method": "r²SCAN", "program": "dft", "energy_above_hull_meV_per_atom": 42, "magnetic_order": "antiferromagnetic"}, "notes_on_the_results": {"notes": ["The plasma frequency is 5.84 eV along a, 5.23 along b and 3.75 along c, with a root mean square of 5.02. On their own k-mesh, these sums have 0.46 states per eV and atom at the Fermi level.", "The resistivity times λ is 9.04 × 10⁻¹⁶ Ω m² along a, 11.5 along b and 20.6 along c, with a harmonic mean of 12.2."]}, "run_times": {"this_property": ["r²SCAN single point with band energies, 16 runs (16 atoms, 320 k-points, spin-polarised): from 52 s (bands at 68 k-points) to 1.9 min (bands at 320 k-points) on 16 vCPUs (AMD EPYC), summing to 20 min.", "BoltzTraP2, band interpolation and Boltzmann transport, 5 runs (16 atoms, 30 bands): from 9 s (68 irreducible k-points) to 51 s (2,520 irreducible k-points) on 4 vCPUs (Intel Xeon), summing to 99 s.", "Together these used 5.6 vCPU-hours."]}}